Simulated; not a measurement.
{"formula": "C7H14O6P2", "space_group": "C2/c", "property": "electric field gradients and quadrupole couplings", "method": {"name": "r²SCAN+rVV10", "program": "dft", "known_error": "In our tests on 74 crystals, 83 quadrupole couplings of various elements lay typically 10% from the measured ones, and within 25% four times in five, though small ones can be far off."}, "notes": ["The gradients are for atoms at rest. Vzz is the tensor's principal value of largest size. A coupling is the size of eQVzz/h, for the isotope's tabulated quadrupole moment Q (Stone, IAEA, INDC(NDS)-0833, 2021). A site's number counts its element's sites in the structure's order.", "Our tests had no ²H. Where water or a CH₃, NH₃ or NH₄ group turns, a measured coupling is an average, and can be far smaller.", "The remaining notes are on the crystal's structure and ground state.", "In a crystal of molecules, the gap in r²SCAN+rVV10 was typically 35 to 45% narrower than by G₀W₀ in our tests."], "caution": "Some of these results are doubtful; see the notes after them.", "values": {"sites": {"C1": {"Vzz_1e21_V_per_m2": 0.23, "asymmetry": 0.11}, "C2": {"Vzz_1e21_V_per_m2": 4.92, "asymmetry": 0.26}, "C3": {"Vzz_1e21_V_per_m2": 5.02, "asymmetry": 0.32}, "C4": {"Vzz_1e21_V_per_m2": 0.65, "asymmetry": 0.76}, "H1": {"Vzz_1e21_V_per_m2": 2.55, "asymmetry": 0.06, "isotope": "2H", "quadrupole_coupling_size_MHz": 0.176, "highest_NQR_line_MHz": 0.135}, "H2": {"Vzz_1e21_V_per_m2": 2.58, "asymmetry": 0.08, "isotope": "2H", "quadrupole_coupling_size_MHz": 0.178, "highest_NQR_line_MHz": 0.137}, "H3": {"Vzz_1e21_V_per_m2": 2.72, "asymmetry": 0.07, "isotope": "2H", "quadrupole_coupling_size_MHz": 0.188, "highest_NQR_line_MHz": 0.144}, "H4": {"Vzz_1e21_V_per_m2": 2.57, "asymmetry": 0.08, "isotope": "2H", "quadrupole_coupling_size_MHz": 0.178, "highest_NQR_line_MHz": 0.137}, "H5": {"Vzz_1e21_V_per_m2": 2.79, "asymmetry": 0.01, "isotope": "2H", "quadrupole_coupling_size_MHz": 0.193, "highest_NQR_line_MHz": 0.145}, "H6": {"Vzz_1e21_V_per_m2": 2.83, "asymmetry": 0.01, "isotope": "2H", "quadrupole_coupling_size_MHz": 0.196, "highest_NQR_line_MHz": 0.147}, "H7": {"Vzz_1e21_V_per_m2": 2.61, "asymmetry": 0.01, "isotope": "2H", "quadrupole_coupling_size_MHz": 0.181, "highest_NQR_line_MHz": 0.136}, "P": {"Vzz_1e21_V_per_m2": 6.79, "asymmetry": 0.94}, "O1": {"Vzz_1e21_V_per_m2": 15.5, "asymmetry": 0.75, "Vzz_axis": "at 20° to its shortest bond (to C)", "isotope": "17O", "quadrupole_coupling_size_MHz": 9.59, "highest_NQR_line_MHz": 2.64}, "O2": {"Vzz_1e21_V_per_m2": 6.65, "asymmetry": 0.01, "Vzz_axis": "towards a neighbouring P", "isotope": "17O", "quadrupole_coupling_size_MHz": 4.11, "highest_NQR_line_MHz": 1.23}, "O3": {"Vzz_1e21_V_per_m2": 15.6, "asymmetry": 0.77, "Vzz_axis": "at 20° to its shortest bond (to C)", "isotope": "17O", "quadrupole_coupling_size_MHz": 9.63, "highest_NQR_line_MHz": 2.64}}}, "structure": {"cell": {"a": 15.922, "b": 5.515, "c": 11.987, "beta": 95.11}, "sites": [["C", "4e", 0, 0.1615, 0.25], ["C", "8f", 0.0271, 0.3165, 0.3528], ["C", "8f", 0.0731, -0.0017, 0.2233], ["C", "8f", 0.205, 0.4568, 0.6042], ["H", "8f", 0.0497, 0.1991, 0.4228], ["H", "8f", 0.0531, 0.123, 0.6539], ["H", "8f", 0.0762, 0.4463, 0.3367], ["H", "8f", 0.0964, 0.1073, 0.7965], ["H", "8f", 0.186, 0.3064, 0.5482], ["H", "8f", 0.2128, 0.3905, 0.6901], ["H", "8f", 0.2355, 0.0317, 0.9191], ["P", "8f", 0.1256, 0.3181, 0.0884], ["O", "8f", 0.0431, 0.4607, 0.1163], ["O", "8f", 0.1172, 0.1869, 0.9804], ["O", "8f", 0.1442, 0.1436, 0.194]], "relaxed_in": "r²SCAN+rVV10", "starting_structure": "a measured one from the Crystallography Open Database"}, "ground_state": {"method": "r²SCAN+rVV10", "program": "dft", "energy_above_hull_meV_per_atom": 144, "magnetic_order": "none"}, "notes_on_the_results": {"notes": ["By Löwdin's projections, O1's p orbital along the axis of Vzz holds 1.35 electrons, and the two across it 1.78 each on average; O2's p orbital along the axis of Vzz holds 1.58 electrons, and the two across it 1.75 each on average; O3's p orbital along the axis of Vzz holds 1.35 electrons, and the two across it 1.78 each on average. These counts move charge from anions to cations, so they compare only between sites with like neighbours, and to about 0.03 electron. In our tests such counts followed large changes of a gradient, but not always those of about 10%.", "Where the asymmetry is near 1, Vzz's sign and axis say little."]}, "run_times": {"this_property": ["r²SCAN+rVV10 single point with electric field gradients (58 atoms, 80 k-points): 10 s on 16 vCPUs (AMD EPYC).", "r²SCAN+rVV10 single point (58 atoms, 80 k-points): 13 s on 16 vCPUs (AMD EPYC).", "Together these used 6.1 vCPU-minutes."]}}